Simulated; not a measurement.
{"formula": "Fe7Co", "space_group": "Im-3m", "property": "magnetic ground state among collinear orders", "method": {"name": "r²SCAN", "program": "dft", "known_error": "On metals of V to Ni other than oxides and halides in our tests, it told rightly whether a magnet has a net moment or is an antiferromagnet in 82 of 96, made strong magnets' net moments 14% too large on average, and gave moments to 13 of 22 that have no magnetic order. Its competing phases and elements may have used one too. Put on one zero, their energies agreed within 0.13 meV per atom in nine of ten, but about one magnetic run in fifty ended in another state."}, "notes": ["The moments are spins alone, and a site's is that within a sphere whose radius is about 0.4 of its atom's shortest bond.", "A label such as Fe1 counts that element's sites, in the structure's order.", "Moments that are too large can reverse the polarisation's sign, as they do in iron.", "r²SCAN puts the magnetic metals Cr, Fe and Co too low in energy beside many of their compounds, so one that has been made can seem unstable, most of all where that element is among its competing phases.", "In our tests r²SCAN made most magnetic metals' net moments too large, a few by over half. A weak moment can be several times too large, and even a large one may not be real."], "caution": "Some of these results are doubtful; see the notes after them.", "values": {"magnetic_order": "ferromagnetic", "kind_of_order_is_decided_in_this_method": true, "net_moment_μB_per_formula_unit": 20.19, "magnetisation_T": 2.55, "site_moments_μB": {"Fe1": 2.73, "Fe2": 2.82, "Co": 1.93}, "spin_polarisation_at_fermi_level_percent": -64, "list_of_orders": [{"order": "parallel spins", "energy_meV_per_magnetic_atom": 0}, {"order": "spins opposed in 1/4 of the Fe1–Fe2 pairs at 2.47 Å, 1/4 of the Co–Fe2 pairs at 2.47 Å and 1/3 of the Co–Fe1 pairs at 2.85 Å", "energy_meV_per_magnetic_atom": 193}, {"order": "parallel spins on Fe1 and Fe2 with Co opposed (0.9 μB on Co)", "energy_meV_per_magnetic_atom": 210}, {"order": "spins opposed in all of the Fe1–Fe2 pairs at 2.47 Å, none of the Co–Fe2 pairs at 2.47 Å and all of the Co–Fe1 pairs at 2.85 Å", "energy_meV_per_magnetic_atom": 549}]}, "structure": {"cell": {"a": 5.694}, "sites": [["Fe", "6b", 0, 0.5, 0.5], ["Fe", "8c", 0.25, 0.25, 0.25], ["Co", "2a", 0, 0, 0]], "relaxed_in": "r²SCAN", "starting_structure": "a calculated one from the Materials Project"}, "ground_state": {"method": "r²SCAN", "program": "dft", "energy_above_hull_meV_per_atom": 8}, "notes_on_the_results": {"notes": ["By their coarse meshes of k-points, the list's energies can be several meV off.", "The polarisation is averaged over about 0.1 eV, and is negative since it favours the minority spin.", "This is the lowest state found from 12 collinear starts. The list's distances and energies, per Fe or Co atom, are from rougher runs with fewer k-points, on the structure relaxed from parallel spins. With the two compared states relaxed and with the full k-points, the best other state lies 181 meV per Fe or Co atom higher. The list leaves out further states, from +336 up."]}}